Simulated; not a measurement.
{"formula": "YS2", "space_group": "C2/m", "property": "Raman spectrum", "method": {"name": "harmonic modes at Γ, from force constants, Born charges and Raman tensors by perturbation theory in r²SCAN, with Placzek's formula for a powder's areas at 532 nm and 300 K, off resonance", "program": "The DFT code, with our own scripts for the modes, their symmetries and their areas", "known_error": "In our tests on 40 insulators, half of 110 measured Raman lines were met within 1.4%, and nine in ten within 7%; the line of largest area was the one that is measured strongest in 8 of 10 crystals (whose spectra we took from memory), and no efficiency was set against a measured one."}, "notes": ["Strongest means of largest area. Widths aren't calculated, and a narrow line may stand taller.", "Only a few kinds of bond are examined in naming a mode's motion, so it may also stretch others.", "The remaining notes are on the crystal's structure and ground state.", "The gap in r²SCAN is typically 20 to 30% too narrow, by our tests."], "caution": "Some of these results are doubtful; see the notes after them.", "values": {"lines_allowed_by_symmetry": 9, "strongest_line_cm-1": 517, "strongest_line_percent_of_area": 34, "strongest_line_efficiency_1e-9_per_cm_per_sr": 1700, "total_efficiency_1e-9_per_cm_per_sr": 5100, "lines": [{"frequency_cm-1": 88, "symmetry": "Bg", "area_percent_of_strongest": 48, "kinetic_energy_and_motion": "Y 77%, S 23%"}, {"frequency_cm-1": 109, "symmetry": "Ag", "area_percent_of_strongest": 5, "kinetic_energy_and_motion": "Y 90%"}, {"frequency_cm-1": 185, "symmetry": "Ag", "area_percent_of_strongest": 8, "kinetic_energy_and_motion": "Y 96%"}, {"frequency_cm-1": 219, "symmetry": "Bg", "area_percent_of_strongest": 37, "kinetic_energy_and_motion": "S 97%"}, {"frequency_cm-1": 233, "symmetry": "Ag", "area_percent_of_strongest": 34, "kinetic_energy_and_motion": "S 100%; turns S₂ groups"}, {"frequency_cm-1": 250, "symmetry": "Bg", "area_percent_of_strongest": 8, "kinetic_energy_and_motion": "S 80%, Y 20%; turns S₂ groups"}, {"frequency_cm-1": 260, "symmetry": "Ag", "area_percent_of_strongest": 19, "kinetic_energy_and_motion": "S 96%"}, {"frequency_cm-1": 278, "symmetry": "Ag", "area_percent_of_strongest": 33, "kinetic_energy_and_motion": "S 90%; stretches Y–S"}, {"frequency_cm-1": 517, "symmetry": "Ag", "area_percent_of_strongest": 100, "kinetic_energy_and_motion": "S 100%; stretches S–S"}], "optical_modes_by_where_symmetry_allows_them": {"Raman": "6Ag + 3Bg", "infrared": "2Au + 4Bu"}, "mean_electronic_permittivity": 6.21}, "structure": {"cell": {"a": 8.836, "b": 4.281, "c": 7.324, "beta": 95.53}, "sites": [["Y", "4i", 0.1779, 0, 0.2216], ["S", "4i", 0.1365, 0, 0.8466], ["S", "4i", 0.3925, 0, 0.5449]], "relaxed_in": "r²SCAN", "starting_structure": "a calculated one from the Open Quantum Materials Database"}, "ground_state": {"method": "r²SCAN", "program": "dft", "energy_above_hull_meV_per_atom": 3, "magnetic_order": "none"}, "notes_on_the_results": {"notes": ["In the vibration at 517 cm⁻¹, with the largest move of an atom taken as 0.1 Å, the first-order changes of length include +0.20 Å for S–S (2.07 Å long) and −0.05 to 0.00 Å for Y–S (2.74 to 2.89 Å long, and changing most at 2.85).", "For the three strongest lines, the sites with at least 15% of the kinetic energy are: S2 (100%) in the Ag line at 517 cm⁻¹; Y (77%) in the Bg line at 88 cm⁻¹; S1 (78%) and S2 (19%) in the Bg line at 219 cm⁻¹. An element's sites are numbered in the structure's order.", "With a least direct gap of only 2.45 eV in r²SCAN, the Raman strengths are rough, and in our test a gap of 1.2 eV gave ZnO the wrong strongest line. They grow fast as a gap narrows, so any error in the gap shows in them, and a laser of 2.33 eV that is near the real gap, or above it, gives other strengths, by resonance.", "A separate calculation of its harmonic spectrum, by frozen waves, found no imaginary mode at its own wavevectors."]}, "run_times": {"this_property": ["r²SCAN DFPT Γ-point phonons, permittivity and Born charges with their ground state (6 atoms, 108 k-points, further k-points of its own for the field's response): 14 s on 16 vCPUs (AMD EPYC).", "r²SCAN DFPT Raman tensors and χ⁽²⁾ with their ground state (6 atoms, 144 k-points, 320-point k-mesh for the density and further k-points of its own for the field's response): 1.7 min on 16 vCPUs (Intel Xeon).", "Together these used 31 vCPU-minutes."]}}